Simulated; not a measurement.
{"formula": "C10H22Cl4N2Pt", "space_group": "P2_1/c", "property": "Bader charges", "method": {"name": "r²SCAN+rVV10, with Bader's analysis of the density", "program": "our DFT code", "known_error": "In our tests on over 100 crystals, our DFT code's and VASP's mean charges of an element differed by 0.01 e in the median, and by about 0.3 e at most, in perchlorates, where our DFT code's match a calculation with all the electrons."}, "notes": ["Sites are numbered by element in the order of the structure's list, and are given only where an element's atoms differ by 0.05 e or more.", "A Bader charge is not an oxidation state: in a salt it's usually smaller, and in an alloy it also counts how the atoms share the space.", "Our own script averages the atoms' charges, and gives any maximum of the density on a bond between two like atoms of a non-metal or metalloid to those atoms.", "The values leave out spin–orbit coupling.", "The remaining notes are on the crystal's structure and ground state.", "In a crystal of molecules, the gap in r²SCAN+rVV10 was typically 35 to 45% narrower than by G₀W₀ in our tests.", "With spin–orbit coupling a gap in r²SCAN+rVV10 is usually too narrow, so it needn't be nearer the real one than the gap without."], "structure": {"cell": {"a": 5.979, "b": 10.567, "c": 12.444, "beta": 113.72}, "sites": [["N", "4e", 0.4223, 0.0248, 0.7734], ["H", "4e", 0.0845, 0.0279, 0.6325], ["H", "4e", 0.187, 0.1775, 0.6951], ["H", "4e", 0.2187, 0.0369, 0.3077], ["H", "4e", 0.2194, 0.1608, 0.5042], ["H", "4e", 0.2764, 0.5722, -0.004], ["H", "4e", 0.3336, 0.6593, 0.2104], ["H", "4e", 0.3473, 0.0096, 0.834], ["H", "4e", 0.3589, 0.1803, 0.3722], ["H", "4e", 0.3694, 0.1392, 0.1756], ["H", "4e", 0.4232, 0.5794, 0.6865], ["H", "4e", 0.4875, 0.6746, 0.8837], ["Pt", "2a", 0, 0, 0], ["C", "4e", 0.2439, 0.0899, 0.6673], ["C", "4e", 0.3549, 0.111, 0.579], ["C", "4e", 0.395, 0.0853, 0.3484], ["C", "4e", 0.4376, 0.5125, 0.0422], ["C", "4e", 0.4975, 0.6002, 0.2423], ["Cl", "4e", 0.0151, 0.6463, 0.6405], ["Cl", "4e", 0.2228, 0.6372, 0.4368]], "relaxed_in": "r²SCAN+rVV10", "starting_structure": "a measured one from the Crystallography Open Database"}, "values": {"mean_charges_e": {"N": -1.1, "H": 0.12, "Pt": 0.56, "C": 0.12, "Cl": -0.54}, "charges_of_unlike_sites_e": {"H1": 0.04, "H2": 0.08, "H3": 0.03, "H4": 0.05, "H5": 0.0, "H6": 0.07, "H7": 0.48, "H8": 0.04, "H9": 0.07, "H10": 0.46, "H11": 0.03, "C1": 0.28, "C2": 0.0, "C3": 0.0, "C4": 0.04, "C5": 0.25}, "mean_basin_volumes_Å3": {"N": 10.4, "H": 5.5, "Pt": 21.2, "C": 7.7, "Cl": 30.1}}, "ground_state": {"method": "r²SCAN+rVV10", "program": "our DFT code", "energy_above_hull_meV_per_atom": 72, "magnetic_order": "none"}, "run_times": {"this_property": ["Our DFT code, r²SCAN+rVV10 single point with Bader charges (78 atoms, 60 k-points): 55 s on 16 vCPUs (Intel Xeon)."]}}